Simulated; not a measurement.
{"formula": "(NH4)2CrF5·6H2O", "space_group": "P-3c1", "property": "refractive index and optical absorption", "method": {"name": "r²SCAN+U+rVV10 by independent particles, moved to HSE06's gap, without excitons, local fields, phonons or spin–orbit coupling", "program": "dft", "known_error": "We have no test on magnets, and in our tests on 54 other crystals with direct gaps over 1.2 eV, it missed the refractive index measured below the gap by 3% on average."}, "notes": ["In a magnet one shift for all transitions is crude, and those within an ion's own shell, which colour many such crystals, are missing.", "But for a few atoms, the crystal's cell is nearly 2 copies of a smaller one. The smaller cell's bands and phonon branches are folded into this one's zone, so a gap may be direct, or a state or mode lie at Γ, only by that folding.", "The onsets share the error of HSE06's gap. In our tests on 44 magnetic insulators of 3d metals, HSE06 missed the measured gap, mostly an edge of absorption, by 0.7 eV on average, and was usually too wide.", "The remaining notes are on the crystal's structure and ground state.", "In our tests on oxides, the gap in r²SCAN with a U missed measured ones by 0.5 eV on average, and was about as often too wide as too narrow.", "r²SCAN+U+rVV10 can choose the wrong magnetic order, or give one to a crystal that really has none."], "caution": "The crystal's structure or ground state is in some doubt; see the notes after the results.", "structure": {"cell": {"a": 6.799, "c": 13.342}, "sites": [["N", "4d", "1/3", "2/3", 0.1744], ["H", "4d", "1/3", "2/3", 0.0971], ["H", "12g", 0.115, 0.2564, 0.3452], ["H", "12g", 0.176, 0.4189, 0.9389], ["H", "12g", 0.2059, 0.5109, 0.2003], ["Cr", "2b", 0, 0, 0], ["O", "12g", 0.0744, 0.2631, 0.9116], ["F", "4d", "1/3", "2/3", 0.4701], ["F", "6f", 0.2683, 0, 0.25]], "relaxed_in": "r²SCAN+U+rVV10 (U = 1 eV on Cr)", "starting_structure": "a measured one from the Crystallography Open Database"}, "values": {"refractive_index_at_long_wavelengths": 1.45, "electronic_permittivity": 2.11, "refractive_index_at_589_nm": 1.46, "refractive_index_at_589_nm_by_polarisation": {"across c": 1.45, "along c": 1.48}, "birefringence_at_long_wavelengths": 0.021, "birefringence_at_589_nm": 0.022, "abbe_number": 79, "onset_of_direct_absorption_at_1_per_μm_eV": 7.42, "onset_above_band_gap_eV": 1.42, "onset_of_direct_absorption_at_10_per_μm_eV": 7.51, "direct_absorption_at_589_nm_per_μm": 0, "efficiency_of_an_ideal_solar_cell_0.5_μm_thick_by_direct_absorption_percent": 0.0}, "ground_state": {"method": "r²SCAN+U+rVV10", "program": "dft", "energy_above_hull_meV_per_atom": 4, "magnetic_order": "ferromagnetic", "kind_of_order_is_decided_in_this_method": false}, "notes_on_the_results": {"notes": ["Every transition is moved up by 1.71 eV, which makes the least direct gap 6.01 eV, as in HSE06. That is also its band gap, to within 0.02 eV.", "The transition across r²SCAN+U+rVV10's least direct gap, at M, is forbidden or nearly so: its Kane energy 2|p|²/m is under 0.01 eV. The first transition at that point whose mean Kane energy is 1 eV or more lies 2.24 eV higher.", "Direct absorption that is under 1 per μm, but can still matter in a thick piece, begins at the least direct gap of 6.01 eV.", "The polarisations' onsets lie close together: their spread, from where one reaches 1 per μm to where all do, is 0.01 eV.", "Up to 13 eV, the mean ε₂, smoothed by 0.1 eV, has 5 peaks, of which the lowest in energy and the most prominent are 0.74 at 7.7 eV, 1.3 at 8.3 eV, 1.3 at 10.9 eV and 1.4 at 12.2 eV.", "The remaining notes are on the crystal's structure and ground state.", "Its volume ends 5% smaller than in the measured structure from which it began. The calculation leaves out thermal and zero-point expansion.", "The crystal's relaxation began in space group C2/c with 68 atoms in the primitive cell, and ended within 0.03 Å of the higher symmetry of space group P-3c1.", "The magnetic order is undecided, since the lowest states are too close to rank with confidence."]}, "run_times": {"this_property": ["HSE06 single point with band energies (68 atoms, 16 k-points, bands at 3 k-points, spin-polarised): 88 s on 16 vCPUs (Intel Xeon).", "r²SCAN+U+rVV10 single point with independent-particle optics (68 atoms, 96 k-points, 24-point k-mesh for the optics, 272 bands, k·p interpolation between the k-points, spin-polarised): 99 s on 16 vCPUs (AMD EPYC).", "r²SCAN+U+rVV10 single point with independent-particle optics (68 atoms, 96 k-points, 1 k-point for the optics, 106 empty bands, spin-polarised): 2.0 min on 16 vCPUs (AMD EPYC).", "Together these used 82 vCPU-minutes."]}}